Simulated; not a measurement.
{"formula": "Si2TeSe3", "space_group": "Cm", "property": "surface energy and band edges", "of": {"face": "(1 0 -1)", "terminations": ["Te, with Se at 0.17 Å beneath it as cut", "Se, with Se at 0.10 Å and 2 Si at 1.35 Å beneath it as cut"]}, "method": {"name": "r²SCAN+rVV10 on a slab", "program": "dft"}, "notes": ["The cut breaks no bond between nearest neighbours.", "The slab's two sides differ, so its energy and stress are their means, and any pair of numbers is in the order of the terminations.", "The slab is bare and stoichiometric. A learned potential (PET-OMat) chose its cut.", "The values leave out spin–orbit coupling.", "The remaining notes are on the crystal's structure and ground state.", "The gap in r²SCAN+rVV10 is typically 20 to 30% too narrow, by our tests."], "caution": "Some of these results are doubtful; see the notes after them.", "values": {"mean_surface_energy_J_per_m2": null, "ionisation_energy_eV": null, "electron_affinity_eV": null}, "structure": {"cell": {"a": 11.356, "b": 5.985, "c": 6.254, "beta": 122.02}, "sites": [["Si", "4b", 0, 0.2455, 0], ["Te", "2a", 0.3642, 0, 0.6309], ["Se", "2a", 0.1269, 0, 0.9208], ["Se", "2a", 0.6197, 0, 0.3191], ["Se", "2a", 0.88, 0, 0.0957]], "relaxed_in": "r²SCAN+rVV10", "starting_structure": "a calculated one from the Open Quantum Materials Database", "slab": {"atoms": 42, "thickness_A": 21.9, "surface_cell": {"a": 5.99, "b": 9.63, "gamma": 90.0}}}, "ground_state": {"method": "r²SCAN+rVV10", "program": "dft", "energy_above_hull_meV_per_atom": 31, "magnetic_order": "none"}, "notes_on_the_results": {"notes": ["As cut, the slab has an electric field inside, from a polar cut or from charge that passes between its sides, and it wasn't relaxed. Another termination of this face needn't have one. Such a field tilts a slab's levels, and makes its energy depend on its thickness. So its figures are unreliable, and none is given as a value."], "on_the_method": {"known_error": "None applies, since it gives no value."}}, "run_times": {"this_property": ["The learned potential PET-OMat, first guess at the structure, which DFT may not use (6 atoms): 8 s on 4 vCPUs (AMD EPYC).", "The learned potential PET-OMat, screening and relaxations of candidate slabs, 5 runs (at most 128 atoms): from 37 s (1 face) to 1.9 min (13 faces) on 16 vCPUs, summing to 5.0 min.", "r²SCAN+rVV10 single point, 4 runs (16 k-points, cell with vacuum): from 15 s (24 atoms) to 28 s (30 atoms) on 16 vCPUs (AMD EPYC), summing to 75 s.", "r²SCAN+rVV10 single point, 5 runs: from 17 s (6 atoms, 80 k-points) to 50 s (18 atoms, 16 k-points, cell with vacuum) on 4 vCPUs (AMD EPYC), summing to 2.2 min.", "r²SCAN+rVV10 relaxation in a fixed cell, 2 runs (9 k-points, cell with vacuum): 16 s (24 atoms, 3 steps) and 23 s (18 atoms, 7 steps) on 16 vCPUs (AMD EPYC).", "r²SCAN+rVV10 single point with band energies (24 atoms, 16 k-points, bands at 26 k-points, cell with vacuum): 45 s on 16 vCPUs (AMD EPYC).", "r²SCAN+rVV10 single point with band energies, 2 runs (6 atoms, bands at 1 k-point): 13 s (48 k-points) and 18 s (100 k-points) on 4 vCPUs (AMD EPYC).", "HSE06 single point with band energies (6 atoms, 100 k-points, bands at 2 k-points): 29 s on 16 vCPUs (AMD EPYC).", "HSE06 single point (18 atoms, 9 k-points, cell with vacuum): 3.9 min on 16 vCPUs (AMD EPYC).", "r²SCAN+rVV10 single point, 5 runs (cell with vacuum): from 20 s (30 atoms, 9 k-points) to 34 s (42 atoms, 12 k-points) on 16 vCPUs (AMD EPYC), summing to 2.3 min.", "r²SCAN+rVV10 single point, 2 runs (6 atoms): 9 s (96 k-points) and 10 s (72 k-points) on 4 vCPUs (AMD EPYC).", "r²SCAN+rVV10 relaxation in a fixed cell, 2 runs (9 k-points, cell with vacuum): 33 s (30 atoms, 5 steps) and 67 s (42 atoms, 6 steps) on 16 vCPUs (AMD EPYC).", "r²SCAN+rVV10 single point with band energies (42 atoms, 8 k-points, bands at 18 k-points, cell with vacuum): 71 s on 16 vCPUs (AMD EPYC).", "HSE06 single point (30 atoms, 9 k-points, cell with vacuum): 2.3 min on 16 vCPUs (AMD EPYC).", "Together these used 5.4 vCPU-hours.", "These runs were for 5 cuts of its faces together."]}}